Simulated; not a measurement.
{"formula": "Tl3HCl4", "space_group": "Pmn2_1", "property": "relaxed structure and formation energy", "method": {"name": "r²SCAN+rVV10", "program": "our DFT code"}, "notes": ["A learned potential took the relaxation's first steps, and DFT finished it. No distortion of lower symmetry was looked for, except any that an order of spins or orbitals brings, so the crystal may be unstable against one.", "The values with spin–orbit coupling rest on a further run, with no atom moved. All the others leave it out. In our tests on six compounds, our DFT code and VASP differed by 0.01 eV per atom on average in the coupling's effect on the formation energy.", "The hull is built from a list of measured and predicted phases of these elements, in the same method. Most of those were relaxed by a learned potential and then loosely by DFT, which in a few left the potential's cell as it was.", "Without spin–orbit coupling, which lowers free atoms of Tl, Pb, Bi and Po, the cohesive energy is too high.", "A label such as Tl1 counts that element's sites, in the structure's order.", "The formation energy is relative to hcp Tl, H₂ molecules and Cl₂ molecules.", "Without spin–orbit coupling, the gap in r²SCAN+rVV10 of a halide of Tl or Pb is typically about 10% too narrow.", "With spin–orbit coupling a gap in r²SCAN+rVV10 is usually too narrow, so it needn't be nearer the real one than the gap without."], "caution": "Some of these results are doubtful; see the notes after them.", "values": {"formation_energy_eV_per_atom": -1.028, "energy_above_hull_meV_per_atom": 44, "cohesive_energy_eV_per_atom": 2.86, "band_gap_eV": 3.28, "gap_is_direct": false, "least_direct_gap_eV": 3.47, "density_g_per_cm3": 5.81, "volume_Å3_per_atom": 27.02, "magnetic_order": "none", "formation_energy_with_spin_orbit_eV_per_atom": -0.965, "band_gap_with_spin_orbit_eV": 3.06, "least_direct_gap_with_spin_orbit_eV": 3.12, "dimensions_of_bonding": 3, "is_polar": true, "nearest_neighbours_Å": {"H–Cl": 1.56, "Tl–Cl": 2.84}, "neighbours": {"Tl1": "4 Cl (1 at 2.84, 1 at 2.87 and 2 at 3.21 Å, the nearest two 76° apart) and 2 Tl at 3.54 Å [TlCl₄, all to one side, with angles of 76, 80, 83 and 157°]", "Tl2": "6 Cl at 2.99 to 3.35 Å and 1 Tl at 3.54 Å [1 more Cl at 3.79 Å]", "H": "2 Cl at 1.56 Å (178° apart)", "Cl1": "5 Tl (1 at 2.84, 2 at 3.01 and 2 at 3.31 Å)", "Cl2": "5 Tl (1 at 2.87, 2 at 2.99 and 2 at 3.28 Å)", "Cl3": "1 H at 1.56 Å and 3 Tl (1 at 3.21, 1 at 3.22 and 1 at 3.35 Å)"}, "lowest_mixture_of_other_formulas": [{"formula": "TlCl", "space_group": "Pm-3m", "share_of_atoms": 0.5, "formation_energy_eV_per_atom": -1.214, "structure_is_from": "the Materials Project"}, {"formula": "TlHCl2", "space_group": "I4/mcm", "share_of_atoms": 0.5, "formation_energy_eV_per_atom": -0.93, "structure_is_by_analogy": true}], "energy_above_that_mixture_meV_per_atom": 44}, "structure": {"cell": {"a": 9.414, "b": 6.37, "c": 7.21}, "sites": [["Tl", "2a", 0, 0.048, 0], ["Tl", "4b", 0.2489, 0.3647, 0.4889], ["H", "2a", 0, 0.8513, 0.5128], ["Cl", "2a", 0, 0.3918, 0.7501], ["Cl", "2a", 0, 0.4108, 0.2355], ["Cl", "4b", 0.1652, 0.8547, 0.5139]], "relaxed_in": "r²SCAN+rVV10", "before_relaxation": {"source": "a calculated one from the Alexandria database", "space_group": "Pmn2_1", "cell": {"a": 8.299, "b": 8.023, "c": 8.273}, "sites": [["Tl", "2a", 0, 0.0152, 0], ["Tl", "4b", 0.2294, 0.4816, 0.4602], ["H", "2a", 0, 0.8172, 0.6833], ["Cl", "2a", 0, 0.3393, 0.7897], ["Cl", "2a", 0, 0.6551, 0.1692], ["Cl", "4b", 0.1878, 0.8202, 0.6946]]}}, "notes_on_the_results": {"notes": ["The crystal's relaxation moved far from the starting structure.", "Through its 4 Cl, Tl1 shares faces with 2 Tl, and corners with 6 Tl (Tl–Cl–Tl 65 to 111°). Through its 6 Cl, Tl2 shares a face with 1 Tl, edges with 4 Tl, and corners with 9 Tl (Tl–Cl–Tl 65 to 160°).", "No moments survive from a start with parallel spins.", "The band gap is indirect, from the zone-boundary point k = (0, 0.5, 0) to a point near k = (0.39, 0.5, 0). At their nearest, the two edges' k-points lie 0.26 Å⁻¹ apart. The least direct gap lies at the zone-boundary point k = (0, 0.5, 0). Here k is in the reciprocal axes of the conventional cell."], "on_the_method": {"known_error": "On compounds with a large volume per atom in our tests, it missed measured formation enthalpies by 0.06 eV per atom and volumes by 1.7% on average. Its competing phases and elements may have used any of our builds. Put on one zero, their energies agreed within 0.13 meV per atom in nine of ten, but about one magnetic run in fifty ended in another state."}}, "run_times": {"relaxation_and_ground_state": ["The learned potential PET-MAD, first guess at the structure, which DFT may not use (16 atoms): 18 s on 4 vCPUs (Intel Xeon).", "Our DFT code, r²SCAN+rVV10 single point, 2 runs (16 atoms, 3×3×3 k-mesh): 13 s and 33 s (spin-polarised) on 4 vCPUs (Intel Xeon).", "Our DFT code, r²SCAN+rVV10 relaxation, 3 runs (16 atoms): from 6 s (96 k-points, 2 steps) to 49 s (3×3×3 k-mesh, 15 steps) on 16 vCPUs, summing to 71 s.", "Our DFT code, r²SCAN+rVV10 single point with band energies, 3 runs (16 atoms, 24 k-points): from 10 s (bands at 17 k-points) to 21 s (bands at 32 k-points) on 16 vCPUs (Intel Xeon), summing to 51 s.", "Our DFT code, r²SCAN+rVV10+SOC single point with band energies, 2 runs (16 atoms, 3×3×3 k-mesh): 9 s (bands at 14 k-points) and 9 s (with a search for the band edges over many further k-points) on 16 vCPUs (AMD EPYC).", "Together these used 42 vCPU-minutes."]}}